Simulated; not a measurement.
{"formula": "ZnAl2Te4", "space_group": "I-4", "property": "electric field gradients and quadrupole couplings", "method": {"name": "r²SCAN+rVV10", "program": "dft", "known_error": "In our tests on 74 crystals, 83 quadrupole couplings of various elements lay typically 10% from the measured ones, and within 25% four times in five, though small ones can be far off."}, "notes": ["The gradients are for atoms at rest. Vzz is the tensor's principal value of largest size. A coupling is the size of eQVzz/h, for the isotope's tabulated quadrupole moment Q (Stone, IAEA, INDC(NDS)-0833, 2021). A site's number counts its element's sites in the structure's order.", "Spin–orbit coupling is left out, which can move the gradients at and beside Te. In our tests it moved some heavy elements' by next to nothing, and Bi's in Bi₂Se₃ by over half.", "The remaining notes are on the crystal's structure and ground state.", "The gap in r²SCAN+rVV10 is typically 20 to 30% too narrow, by our tests.", "With spin–orbit coupling a gap in r²SCAN+rVV10 is usually too narrow, so it needn't be nearer the real one than the gap without."], "values": {"sites": {"Zn": {"Vzz_1e21_V_per_m2": 0.22, "asymmetry": 0.0, "isotope": "67Zn", "quadrupole_coupling_size_MHz": 0.652, "highest_NQR_line_MHz": 0.196}, "Al1": {"Vzz_1e21_V_per_m2": -0.052, "asymmetry": 0.0, "Vzz_axis": "along c", "isotope": "27Al", "quadrupole_coupling_size_MHz": 0.183, "highest_NQR_line_MHz": 0.055}, "Al2": {"Vzz_1e21_V_per_m2": 0.096, "asymmetry": 0.0, "Vzz_axis": "along c", "isotope": "27Al", "quadrupole_coupling_size_MHz": 0.339, "highest_NQR_line_MHz": 0.102}, "Te": {"Vzz_1e21_V_per_m2": -24.4, "asymmetry": 0.37}}}, "structure": {"cell": {"a": 5.999, "c": 11.831}, "sites": [["Zn", "2a", 0, 0, 0], ["Al", "2b", 0, 0, 0.5], ["Al", "2c", 0, 0.5, 0.25], ["Te", "8g", 0.2349, 0.2618, 0.6327]], "relaxed_in": "r²SCAN+rVV10", "starting_structure": "a calculated one from the Materials Project"}, "ground_state": {"method": "r²SCAN+rVV10", "program": "dft", "energy_above_hull_meV_per_atom": 0, "magnetic_order": "none"}, "notes_on_the_results": {"notes": ["By Löwdin's projections, Al1's p orbital along the axis of Vzz holds 0.60 electrons, and the two across it 0.62 each on average; Al2's p orbital along the axis of Vzz holds 0.63 electrons, and the two across it 0.61 each on average. These counts move charge from anions to cations, so they compare only between sites with like neighbours, and to about 0.03 electron. So small an imbalance says little about the gradient."]}, "run_times": {"this_property": ["r²SCAN+rVV10 single point with electric field gradients (7 atoms, 200 k-points): 13 s on 4 vCPUs (AMD EPYC).", "r²SCAN+rVV10 single point (7 atoms, 200 k-points): 16 s on 4 vCPUs (AMD EPYC).", "Together these used 1.9 vCPU-minutes."]}}